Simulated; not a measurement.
{"material": "K(110) on Li₂O(110) (antifluorite structure)", "family": "metal films on oxides and halides", "design": {"metal": "K(110)", "substrate": "Li2O(110)"}, "interface": "K(110) on Li₂O(110) (antifluorite structure)", "metal_structure": "bcc", "model": "A clean film on a clean face, at 0 K. It is strained to a common cell with at least six of its atoms to a layer, and never to a smaller one or a multiple of that, even where the two lattices match, so it usually meets the face at many different sites. The work of adhesion is the work to part them, or twice the metal's surface energy if that is less. The contact angle follows from it by the Young–Dupré equation.", "method": "r²SCAN+rVV10 with PAW at 450 eV, in the DFT code. The learned potential PET-MAD searched for the face's reconstruction and the film's placing, and DFT relaxed the lowest that it found, with the ceramic's lower half held and the film's outer layers rigid. There is no dipole correction. Each material's crystal and surface energy, and an insulator's band edges, were calculated once beforehand, and aren't among this design's timed runs.", "check_against_measurements": {"summary": "The work of adhesion was compared with published wetting, mostly read at second hand (Harding 1970, Ogino 1973, Li 1992, Gladkikh 2015, and others). Nearly all is of liquid drops, whose works were divided by 0.78, the median ratio of the liquids' measured tensions to the calculated surface energies. On 46 pairs, changes were 0.73 J/m² off, against 0.84 for predicting none, but changes of substrate alone were no better than predicting none, and Fe, Co and Ni on silica came out about 1 J/m² too low. So the least change is supported only for a change of metal. A single contact angle, fitted to all pairs, does better, at 0.60. Pairs that reacted in the laboratory were left out, though some are allowed here, such as Ti on MgO. The angle was not scored, and the height and the barrier are unchecked. Three pairs that were found later, on Y₂O₃ and BaTiO₃, were missed by 0.4 to 0.6 J/m², and leave those figures nearly as they are. Only 16 of the listed crystals were compared, so the rest are unchecked, as are films of Sb, Bi and compounds.", "properties": {"work of adhesion": {"bar": "missed, with an error in a change of 0.73 J/m² where at most 0.45 was allowed, and 73% of signs right where 80% were needed", "least_change_taken_as_resolved": "0.8 J/m²"}}, "failed": {"a work of adhesion's change between two substrates": "an error in a change of 0.68 J/m², against a bar of 0.45 and 0.60 for predicting no change"}}, "caution": "Some of these results are doubtful; see the notes after them.", "work_of_adhesion_J_per_m2": 0.26, "work_to_part_J_per_m2": 0.34, "work_to_part_before_sides_relax_J_per_m2": 0.39, "work_to_part_by_PET_MAD_J_per_m2": 0.34, "given_back_as_sides_relax_J_per_m2": {"film": 0.03, "ceramic": 0.03}, "contact_angle_degrees": 0, "metal_surface_energy_J_per_m2": 0.13, "ceramic_surface_energy_mean_of_both_faces_J_per_m2": 1.21, "first_layer_above_highest_ceramic_atom_angstrom": 2.75, "first_layer_to_nearest_ceramic_atom": {"K–Li": {"least_angstrom": 3.08, "mean_angstrom": 3.19, "film_atoms": 6, "film_atoms_near_the_least": 6, "near_means_within_angstrom": 0.35}, "K–O": {"least_angstrom": 2.79, "mean_angstrom": 2.92, "film_atoms": 6, "film_atoms_near_the_least": 6, "near_means_within_angstrom": 0.35}}, "in_the_top_angstrom_of_a_cell_of_the_bare_face": "2 Li and 1 O", "area_angstrom2": 117.7, "film_principal_strains": [0.0301, -0.0416], "angle_as_laid_between_film_shortest_in_plane_bond_and_face_shortest_repeat_degrees": 31.2, "k_mesh": [3, 3, 1], "electron_barrier_with_HSE06_edges_eV": 2.57, "ceramic_HSE06_gap_on_its_mesh_eV": 6.67, "barrier_range_over_the_middle_atoms_eV": 0.22, "barrier_definition": "The bulk's HSE06 conduction edge, lined up on the electrostatic potential at the slab's middle atoms, less the slab's r²SCAN+rVV10 Fermi level. The range is the span of those atoms' line-ups. That span is between single sites of a thin, relaxed slab, and isn't the mean's error. In 173 test designs the innermost atoms alone moved the mean by at most about 0.25 eV.", "bulk_HSE06_and_r2SCAN_edges_seconds_on_16_CPUs": 6, "structure_relaxed_by_PET_MAD": {"cell_angstrom": [[-9.677, -4.562, 0.0], [6.452, -9.124, 0.0], [0.0, 0.0, 33.228]], "elements": ["Li", "Li", "Li", "Li", "Li", "Li", "Li", "Li", "Li", "Li", "Li", "Li", "Li", "Li", "Li", "Li", "O", "O", "O", "O", "O", "O", "O", "O", "Li", "Li", "Li", "Li", "Li", "Li", "Li", "Li", "O", "O", "O", "O", "O", "O", "O", "O", "Li", "Li", "Li", "Li", "Li", "Li", "Li", "Li", "Li", "Li", "Li", "Li", "Li", "Li", "Li", "Li", "Li", "Li", "Li", "Li", "Li", "Li", "Li", "Li", "O", "O", "O", "O", "O", "O", "O", "O", "Li", "Li", "Li", "Li", "Li", "Li", "Li", "Li", "Li", "Li", "Li", "Li", "Li", "Li", "Li", "Li", "O", "O", "O", "O", "O", "O", "O", "O", "Li", "Li", "Li", "Li", "Li", "Li", "Li", "Li", "Li", "Li", "Li", "Li", "Li", "Li", "Li", "Li", "O", "O", "O", "O", "O", "O", "O", "O", "Li", "Li", "Li", "Li", "Li", "Li", "Li", "Li", "O", "O", "O", "O", "O", "O", "O", "O", "Li", "Li", "Li", "Li", "Li", "Li", "Li", "Li", "K", "K", "K", "K", "K", "K", "K", "K", "K", "K", "K", "K", "K", "K", "K", "K", "K", "K", "K", "K", "K", "K", "K", "K"], "positions_angstrom": [[-4.838, -3.535, 5.5], [-1.612, -8.097, 5.5], [-1.612, -3.535, 5.5], [1.613, -8.097, 5.5], [1.613, -3.535, 5.5], [-1.612, -12.659, 5.5], [4.839, -8.097, 5.5], [-4.838, -8.097, 5.5], [1.613, -10.156, 5.501], [-1.613, -5.594, 5.501], [-1.613, -1.032, 5.501], [1.613, -5.594, 5.501], [-8.065, -5.594, 5.501], [-1.613, -10.156, 5.501], [-4.839, -10.156, 5.501], [-4.839, -5.594, 5.501], [-6.45, -4.565, 5.582], [-3.225, -9.127, 5.582], [-3.225, -4.565, 5.582], [0.001, -9.127, 5.582], [0.001, -4.565, 5.582], [0.001, -0.003, 5.582], [3.227, -9.127, 5.582], [3.227, -4.565, 5.582], [-0.001, -10.268, 7.095], [-3.227, -5.706, 7.095], [3.225, -10.268, 7.095], [-0.001, -5.706, 7.095], [-0.001, -1.145, 7.095], [-3.227, -10.268, 7.095], [3.225, -5.706, 7.095], [-6.452, -5.706, 7.095], [-4.839, -2.283, 7.055], [-1.613, -6.845, 7.055], [-1.613, -2.283, 7.055], [1.613, -6.845, 7.055], [1.613, -2.283, 7.055], [-1.613, -11.407, 7.055], [4.839, -6.845, 7.055], [-4.839, -6.845, 7.055], [-6.451, -3.422, 7.096], [-3.225, -7.984, 7.096], [-3.225, -3.422, 7.096], [0.0, -7.984, 7.096], [0.0, -3.422, 7.096], [-3.225, -12.546, 7.096], [3.226, -7.984, 7.096], [-6.451, -7.984, 7.096], [-4.839, -3.421, 8.714], [-1.613, -7.983, 8.714], [-1.613, -3.421, 8.714], [1.613, -7.983, 8.714], [1.613, -3.421, 8.714], [-1.613, -12.545, 8.714], [4.839, -7.983, 8.714], [-4.839, -7.983, 8.714], [1.613, -10.264, 8.714], [-1.613, -5.702, 8.714], [-1.613, -1.14, 8.714], [1.613, -5.702, 8.714], [-8.064, -5.702, 8.714], [-1.613, -10.264, 8.714], [-4.839, -10.264, 8.714], [-4.839, -5.702, 8.714], [-6.452, -4.562, 8.714], [-3.226, -9.124, 8.714], [-3.226, -4.562, 8.714], [-0.0, -9.124, 8.714], [-0.0, -4.562, 8.714], [0.0, 0.0, 8.714], [3.226, -9.124, 8.714], [3.226, -4.562, 8.714], [0.006, -10.262, 10.302], [-3.221, -5.705, 10.295], [3.232, -10.268, 10.311], [0.004, -5.703, 10.316], [-0.006, -1.144, 10.313], [-3.232, -10.268, 10.297], [3.222, -5.705, 10.317], [-6.456, -5.703, 10.304], [-6.447, -3.415, 10.291], [-3.221, -7.981, 10.301], [-3.221, -3.417, 10.314], [0.009, -7.977, 10.309], [-0.003, -3.418, 10.314], [-3.232, -12.545, 10.304], [3.22, -7.979, 10.312], [-6.458, -7.978, 10.293], [-4.836, -2.276, 10.35], [-1.61, -6.84, 10.352], [-1.612, -2.282, 10.364], [1.615, -6.842, 10.365], [1.614, -2.287, 10.354], [-1.611, -11.406, 10.335], [4.837, -6.849, 10.354], [-4.838, -6.844, 10.334], [-4.854, -3.419, 11.914], [-1.598, -7.988, 11.916], [-1.61, -3.429, 11.951], [1.614, -7.98, 11.954], [1.625, -3.427, 11.927], [-1.596, -12.553, 11.888], [4.826, -7.998, 11.93], [-4.857, -7.993, 11.884], [1.622, -10.253, 11.926], [-1.624, -5.702, 11.927], [-1.616, -1.147, 11.955], [1.612, -5.698, 11.956], [-8.07, -5.703, 11.926], [-1.62, -10.26, 11.889], [-4.833, -10.272, 11.926], [-4.824, -5.698, 11.893], [-6.447, -4.561, 11.98], [-3.227, -9.129, 11.974], [-3.228, -4.556, 12.003], [0.003, -9.114, 11.999], [0.002, -4.564, 12.025], [-9.676, -4.574, 12.0], [3.226, -9.124, 12.038], [-6.445, -9.132, 12.011], [-0.026, -10.358, 13.446], [-3.249, -5.777, 13.511], [3.197, -10.347, 13.564], [-0.046, -5.789, 13.537], [0.013, -1.217, 13.559], [-3.192, -10.334, 13.497], [3.255, -5.782, 13.542], [-6.412, -5.785, 13.452], [1.582, -11.403, 13.544], [-1.647, -6.863, 13.55], [-1.617, -2.302, 13.584], [1.61, -6.828, 13.594], [-8.031, -6.828, 13.554], [-1.61, -11.405, 13.487], [-4.806, -11.411, 13.56], [-4.833, -6.841, 13.485], [-6.476, -3.342, 13.496], [-3.263, -7.885, 13.405], [-3.271, -3.33, 13.498], [-0.014, -7.905, 13.549], [0.048, -3.332, 13.522], [-3.187, -12.448, 13.423], [3.24, -7.892, 13.559], [-6.418, -7.888, 13.496], [-8.172, -11.086, 16.463], [-7.206, -6.529, 16.45], [-3.932, -11.822, 16.3], [-2.642, -7.266, 16.325], [-11.362, -7.284, 16.323], [-9.171, -15.605, 16.465], [-10.338, -12.57, 20.292], [-9.261, -8.004, 20.279], [-6.27, -14.016, 19.991], [-5.183, -9.451, 19.954], [-4.122, -4.897, 19.948], [-1.753, -12.544, 20.26], [-7.876, -11.098, 23.979], [-6.801, -6.536, 23.979], [-4.113, -13.379, 23.979], [-3.038, -8.817, 23.979], [-11.64, -8.817, 23.979], [-8.952, -15.66, 23.979], [-10.296, -12.239, 27.728], [-9.221, -7.677, 27.728], [-6.532, -14.52, 27.728], [-5.457, -9.958, 27.728], [-4.382, -5.396, 27.728], [-1.694, -12.239, 27.728]]}, "structure_relaxed_by_DFT": {"cell_angstrom": [[-9.677, -4.562, 0.0], [6.452, -9.124, 0.0], [0.0, 0.0, 33.228]], "elements": ["Li", "Li", "Li", "Li", "Li", "Li", "Li", "Li", "Li", "Li", "Li", "Li", "Li", "Li", "Li", "Li", "O", "O", "O", "O", "O", "O", "O", "O", "Li", "Li", "Li", "Li", "Li", "Li", "Li", "Li", "O", "O", "O", "O", "O", "O", "O", "O", "Li", "Li", "Li", "Li", "Li", "Li", "Li", "Li", "Li", "Li", "Li", "Li", "Li", "Li", "Li", "Li", "Li", "Li", "Li", "Li", "Li", "Li", "Li", "Li", "O", "O", "O", "O", "O", "O", "O", "O", "Li", "Li", "Li", "Li", "Li", "Li", "Li", "Li", "Li", "Li", "Li", "Li", "Li", "Li", "Li", "Li", "O", "O", "O", "O", "O", "O", "O", "O", "Li", "Li", "Li", "Li", "Li", "Li", "Li", "Li", "Li", "Li", "Li", "Li", "Li", "Li", "Li", "Li", "O", "O", "O", "O", "O", "O", "O", "O", "Li", "Li", "Li", "Li", "Li", "Li", "Li", "Li", "O", "O", "O", "O", "O", "O", "O", "O", "Li", "Li", "Li", "Li", "Li", "Li", "Li", "Li", "K", "K", "K", "K", "K", "K", "K", "K", "K", "K", "K", "K", "K", "K", "K", "K", "K", "K", "K", "K", "K", "K", "K", "K"], "positions_angstrom": [[-4.838, -3.535, 5.5], [-1.612, -8.097, 5.5], [-1.612, -3.535, 5.5], [1.613, -8.097, 5.5], [1.613, -3.535, 5.5], [-1.612, -12.659, 5.5], [4.839, -8.097, 5.5], [-4.838, -8.097, 5.5], [1.613, -10.156, 5.501], [-1.613, -5.594, 5.501], [-1.613, -1.032, 5.501], [1.613, -5.594, 5.501], [-8.065, -5.594, 5.501], [-1.613, -10.156, 5.501], [-4.839, -10.156, 5.501], [-4.839, -5.594, 5.501], [-6.45, -4.565, 5.582], [-3.225, -9.127, 5.582], [-3.225, -4.565, 5.582], [0.001, -9.127, 5.582], [0.001, -4.565, 5.582], [0.001, -0.003, 5.582], [3.227, -9.127, 5.582], [3.227, -4.565, 5.582], [-0.001, -10.268, 7.095], [-3.227, -5.706, 7.095], [3.225, -10.268, 7.095], [-0.001, -5.706, 7.095], [-0.001, -1.145, 7.095], [-3.227, -10.268, 7.095], [3.225, -5.706, 7.095], [-6.452, -5.706, 7.095], [-4.839, -2.283, 7.055], [-1.613, -6.845, 7.055], [-1.613, -2.283, 7.055], [1.613, -6.845, 7.055], [1.613, -2.283, 7.055], [-1.613, -11.407, 7.055], [4.839, -6.845, 7.055], [-4.839, -6.845, 7.055], [-6.451, -3.422, 7.096], [-3.225, -7.984, 7.096], [-3.225, -3.422, 7.096], [0.0, -7.984, 7.096], [0.0, -3.422, 7.096], [-3.225, -12.546, 7.096], [3.226, -7.984, 7.096], [-6.451, -7.984, 7.096], [-4.839, -3.421, 8.714], [-1.613, -7.983, 8.714], [-1.613, -3.421, 8.714], [1.613, -7.983, 8.714], [1.613, -3.421, 8.714], [-1.613, -12.545, 8.714], [4.839, -7.983, 8.714], [-4.839, -7.983, 8.714], [1.613, -10.264, 8.714], [-1.613, -5.702, 8.714], [-1.613, -1.14, 8.714], [1.613, -5.702, 8.714], [-8.064, -5.702, 8.714], [-1.613, -10.264, 8.714], [-4.839, -10.264, 8.714], [-4.839, -5.702, 8.714], [-6.452, -4.562, 8.714], [-3.226, -9.124, 8.714], [-3.226, -4.562, 8.714], [0.0, -9.124, 8.714], [0.0, -4.562, 8.714], [0.0, 0.0, 8.714], [3.226, -9.124, 8.714], [3.226, -4.562, 8.714], [0.009, -10.261, 10.316], [-3.218, -5.7, 10.312], [3.233, -10.263, 10.334], [0.005, -5.701, 10.336], [-0.008, -1.145, 10.332], [-3.236, -10.268, 10.309], [3.22, -5.706, 10.335], [-6.46, -5.705, 10.315], [-6.444, -3.418, 10.307], [-3.22, -7.981, 10.314], [-3.22, -3.416, 10.333], [0.009, -7.977, 10.329], [-0.004, -3.421, 10.338], [-3.236, -12.548, 10.319], [3.219, -7.982, 10.336], [-6.462, -7.985, 10.312], [-4.837, -2.274, 10.314], [-1.611, -6.836, 10.315], [-1.614, -2.28, 10.328], [1.613, -6.84, 10.328], [1.611, -2.286, 10.317], [-1.613, -11.404, 10.289], [4.835, -6.848, 10.318], [-4.84, -6.843, 10.29], [-4.852, -3.415, 11.928], [-1.603, -7.984, 11.929], [-1.61, -3.424, 11.974], [1.612, -7.975, 11.974], [1.624, -3.424, 11.947], [-1.601, -12.551, 11.882], [4.831, -7.994, 11.95], [-4.857, -7.99, 11.883], [1.618, -10.249, 11.94], [-1.622, -5.696, 11.941], [-1.617, -1.144, 11.975], [1.608, -5.695, 11.976], [-8.071, -5.699, 11.937], [-1.62, -10.257, 11.88], [-4.831, -10.268, 11.938], [-4.828, -5.693, 11.882], [-6.45, -4.56, 11.942], [-3.228, -9.125, 11.939], [-3.233, -4.548, 11.971], [-0.002, -9.108, 11.966], [-0.001, -4.559, 12.0], [-9.676, -4.573, 11.971], [3.224, -9.12, 12.005], [-6.448, -9.134, 11.977], [-0.041, -10.343, 13.456], [-3.267, -5.774, 13.505], [3.192, -10.338, 13.586], [-0.049, -5.778, 13.57], [0.019, -1.216, 13.58], [-3.178, -10.336, 13.496], [3.259, -5.78, 13.556], [-6.402, -5.782, 13.453], [1.57, -11.397, 13.491], [-1.658, -6.855, 13.493], [-1.618, -2.291, 13.537], [1.609, -6.828, 13.54], [-8.024, -6.826, 13.502], [-1.61, -11.402, 13.399], [-4.798, -11.407, 13.505], [-4.835, -6.841, 13.401], [-6.49, -3.343, 13.5], [-3.272, -7.898, 13.429], [-3.274, -3.336, 13.541], [-0.024, -7.903, 13.578], [0.045, -3.341, 13.569], [-3.174, -12.463, 13.458], [3.243, -7.902, 13.59], [-6.409, -7.903, 13.523], [-8.105, -11.199, 16.378], [-7.219, -6.619, 16.376], [-4.028, -11.564, 16.299], [-2.564, -7.051, 16.303], [-11.348, -7.03, 16.325], [-9.044, -15.771, 16.387], [-10.368, -12.65, 20.2], [-9.334, -8.09, 20.2], [-6.297, -14.009, 20.018], [-5.232, -9.4, 19.981], [-4.17, -4.911, 19.966], [-1.806, -12.611, 20.143], [-7.861, -11.094, 23.971], [-6.785, -6.532, 23.971], [-4.097, -13.375, 23.971], [-3.022, -8.813, 23.971], [-11.624, -8.813, 23.971], [-8.936, -15.656, 23.971], [-10.28, -12.234, 27.72], [-9.205, -7.673, 27.72], [-6.516, -14.516, 27.72], [-5.441, -9.954, 27.72], [-4.366, -5.392, 27.72], [-1.678, -12.234, 27.72]]}, "work_of_adhesion_is_capped": "The calculated work to part is larger than the metal's own work of cohesion, so the work of adhesion is the latter. The work to part is the interface's, and a margin of under about 0.1 J/m² doesn't settle which would break first.", "notes_on_the_results": {"warnings": ["The first layer's atoms have moved sideways against one another by 1.0 Å in rms, so that layer has turned or rearranged under the rest of the film, and the results are for that structure. In PET-MAD this placing takes 0.34 J/m² to part, against a median of 0.34 for all 16."]}, "run_times": ["search of a film's placings with PET-MAD (168 atoms): 133 s on 16 vCPUs (AMD EPYC).", "r²SCAN+rVV10 relaxation of a slab, 5 runs (24 to 168 atoms): 36 to 785 s each on 16 vCPUs (AMD EPYC, Intel Xeon).", "r²SCAN+rVV10 levels of a slab (168 atoms): 171 s on 16 vCPUs (AMD EPYC)."]}